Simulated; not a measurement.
{"formula": "RbPH", "space_group": "P1", "property": "orbital make-up of the electronic states", "method": {"name": "r²SCAN+rVV10, with Löwdin's projections of the states", "program": "our DFT code", "known_error": "In our tests on 61 crystals, our DFT code and VASP agreed within 0.05 eV on a centre and 1 point on a share nine times in ten, but another choice of orbitals often changes a share by 10 to 60% of itself, and typically moves a centre by 0.1 eV, or by 0.3 for an early metal's d and 0.7 for a metal's p."}, "notes": ["Our DFT code projects the states on free atoms' orbitals, made orthogonal by Löwdin's method, and our own script averages over energy, so counts and shares are approximate.", "A shell's centre is the mean energy of the middle 80% of its filled states, over all its element's atoms, and its marks are the means around their 10% and 90% points. Its count includes its share of the bonds, so a formally empty shell has one too.", "Energies are from the valence-band top, and states are counted down to −12 eV, or −17 for Rb 4p and P 3p. A shell may have gaps between its marks, so its centre is a mean and needn't be a level. Weight in a distant band can pull a mark far out, and the centre too.", "The shares of the highest filled and the lowest empty state are means over any states that are degenerate with them. Those within 0.3 eV can differ, since a flatter band nearby can outweigh that state.", "These states are calculated without spin–orbit coupling, which would split Rb 4p.", "The remaining notes are on the crystal's structure and ground state.", "The gap in r²SCAN+rVV10 is typically 20 to 30% too narrow, by our tests."], "caution": "Some of these results are doubtful; see the notes after them.", "structure": {"cell": {"a": 5.199, "b": 6.235, "c": 6.138, "alpha": 88.7, "beta": 68.26, "gamma": 65.68}, "sites": [["Rb", "1a", 0, 0, 0], ["Rb", "1a", 0.0417, 0.502, 0.4567], ["P", "1a", 0.3843, 0.8814, 0.3725], ["P", "1a", 0.6851, 0.6126, 0.0565], ["H", "1a", 0.3984, 0.738, 0.5597], ["H", "1a", 0.4841, 0.5311, 0.0072]], "relaxed_in": "r²SCAN+rVV10", "starting_structure": "a calculated one from the Alexandria database"}, "values": {"filled_shells": {"Rb 4p": {"electrons_per_atom": 6.0, "centre_eV": -11.29, "lower_mark_eV": -11.6, "upper_mark_eV": -11.0}, "P 3p": {"electrons_per_atom": 4.0, "centre_eV": -2.14, "lower_mark_eV": -6.3, "upper_mark_eV": -0.2}, "H 1s": {"electrons_per_atom": 1.0, "centre_eV": -5.76, "lower_mark_eV": -9.4, "upper_mark_eV": -1.4}}, "shares_within_0.3_eV_of_the_valence_band_top_percent": {"P 3p": 85, "H 1s": 5, "the rest": 9}, "shares_within_0.3_eV_of_the_conduction_band_bottom_percent": {"P 3p": 16, "H 1s": 3, "the rest": 81}, "shares_of_the_highest_filled_state_percent": {"P 3p": 85, "H 1s": 6, "the rest": 9}, "shares_of_the_lowest_empty_state_percent": {"P 3p": 14, "H 1s": 2, "the rest": 83}}, "ground_state": {"method": "r²SCAN+rVV10", "program": "our DFT code", "energy_above_hull_meV_per_atom": 23, "magnetic_order": "none"}, "notes_on_the_results": {"notes": ["The highest energy at which Rb 4p holds most of the states is −10.76 eV, and the next band begins 1.75 eV above that.", "The rest of the states lies in shells that aren't named, such as most elements' outer s, or in no orbital, as between the atoms. At the conduction-band bottom it is so large that the named shells are a poor description. Most metals' empty p shells aren't projected on, so their neighbours' counts and shares take in part of that weight."]}, "run_times": {"this_property": ["Our DFT code, r²SCAN+rVV10 single point with density of states (6 atoms, 150 k-points, 1,300-point k-mesh for the density of states): 18 s on 16 vCPUs (AMD EPYC)."]}}